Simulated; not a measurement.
{"title": "an adsorbed NbOCl taking Cl from the terrace, and leaving as NbOCl₂, on Nb(110) with 6 Cl on the cell's terrace", "sort": "a metal adatom's uptake of a ligand, and its desorption", "process": "chemical etching, by neutral molecules or atoms in a vacuum, with no ions, light or solvent", "equation": "*NbOCl + *Cl → NbOCl₂(g)", "notation": "A star marks an atom or group that is bound to the metal, and (g) one molecule in the gas. The adatom is written with every ligand that touches it, whether or not that also touches the terrace.", "surface": "Nb(110), with one Nb adatom as *NbOCl, and 6 further Cl on the terrace in each cell (4.9 per nm²). A learned potential relaxed 240 arrangements, and DFT 3 of the lowest that have just those ligands on the adatom, a further Cl near it and a whole terrace. The lowest that kept those ligands and the terrace in DFT began the search for paths. But the energies count from a form that r²SCAN+rVV10 puts about 0.10 eV lower. It came from a later check, which compared the minima that DFT had already met with any new ones that a learned potential proposed and DFT relaxed, with the further Cl at any distance. Another may be lower still.", "series": [{"series": "A metal's adatom takes a ligand from the terrace and desorbs (the element that it takes: Cl; the atoms of that element that it already has: 1; its other ligands, which are O atoms: 1; the atoms of that element on the cell's terrace: 6)", "what_changes": "the metal and its face", "here": "Nb on Nb(110)"}, {"series": "A metal's adatom takes a ligand from the terrace and desorbs (the metal and its face: Nb on Nb(110); the element that it takes: Cl; its other ligands, which are O atoms: 1; the atoms of that element on the cell's terrace: 6)", "what_changes": "the atoms of that element that it already has", "here": 1}, {"series": "A metal's adatom takes a ligand from the terrace and desorbs (the metal and its face: Nb on Nb(110); the element that it takes: Cl; the atoms of that element that it already has: 1; its other ligands, which are O atoms: 1)", "what_changes": "the atoms of that element on the cell's terrace", "here": 6}], "method": {"slab": "The slab was cut from the bulk crystal, with 4 atomic layers. The lowest 2 are held at the bulk's places. For this record DFT relaxed all but the 32 held atoms of the slab's 73 (Nb₆₅OCl₇), in a periodic cell of 11.41 by 11.41 Å at 109° (1.23 nm²) that is 25 Å high.", "dft": "Plane-wave PAW DFT, with a cutoff of 540 eV (around which the plane waves fade out), a 3×3 mesh of k-points centred on Γ, Gaussian smearing of 0.2 eV and a dipole correction. Each gas is one molecule in a box, at the same cutoff. Structures were converged on r²SCAN+rVV10's own forces, to 0.03 eV/Å unless a doubt says otherwise, by our optimiser, in which a learned potential only chooses the next point. Each energy is then a single point with a search for lower electronic states, magnetic ones included. The values in rev-vdW-DF2 and RPBE are such single points on r²SCAN+rVV10's structures, and not those methods' own minima or saddles. RPBE has no dispersion term, so can put a state that dispersion binds, as it does a large adsorbed molecule, far too high.", "search": "Paths were searched with the potential PET-MAD (PET-MAD-S 1.6, learned from r²SCAN without spin), with D3(BJ) added. From 6 choices of reacting atoms it relaxed 392 poses with the bonds half made, tried to climb from 27 of them to saddles, and drove the bonds from 40 other starts, and found 63 paths, repeats included. The choices were of these sorts: with Cl pulled along the terrace; with Cl pulled off the terrace. 5 of the lowest paths were then tried in DFT. Each saddle has a negative curvature in DFT, and was followed down on both sides. A lower path, or another reaction altogether, may exist. Beside those counts, a second search from 57 new starts, with another learned potential, offered DFT two further paths. A further search with the first potential set a terrace's Cl down all around the group, and pulled it in from 6 places where it came to rest. That gave no path, or none that looked clearly better, for DFT to follow. The path from those searches leaves out a move of over 1 Å on the terrace. So a learned potential tried 231 hops, turns and uptakes, in search of a whole route, with any minima that the terrace's symmetry or an exchange of like atoms relates taken as one. DFT sized 1 route, by a few steps of relaxation at new minima, and across the proposed modes of new saddles. The record gives the best that DFT then followed, with each saddle converged and followed down on both sides. Not every saddle's vibrations were calculated, and at those without, only a few directions were tested for a second negative curvature.", "zero_point_terms": "They are harmonic, from the vibrations of 7 atoms at and around the reacting bonds, with all the others held.", "warnings": "The optimiser's points go through the program's interface for dynamics, which can warn of a trajectory's energy whenever the search jumps to an unrelated structure. A real change of electronic state at a given structure shows against its single point, and is then listed as a doubt."}, "known_errors": ["This sort of step hasn't been checked against measurements. In a related check of 14 measured bonds of H, O, Cl and I atoms to metals, r²SCAN+rVV10 overbound by a mean 12% (28% in the four with a halogen), where RPBE erred by 5%.", "In 25 such steps whose site and path were searched again, from other seeds and harder, the barrier moved by a mean 0.09 eV (16%). It fell by 0.1 to 0.2 eV in four, and rose by 0.1 to 0.5 eV in six. ", "Energies are electronic ones, extrapolated to no smearing, with no zero-point, thermal or entropy terms and no spin–orbit coupling. They hold for this slab and coverage, and the slab's size wasn't varied for this case.", "The adatom stands for one that a step edge, an ion or earlier etching has supplied, and the cost of making it isn't included. Real metals often etch through a thicker reacted layer, or as dimers and trimers, which weren't calculated."], "doubts": ["The leaving molecule has an open shell, for which semilocal DFT without spin–orbit coupling is less sure. That bears only on the energies to the gas."], "reacting_bonds": {"mechanism_searched": "The adatom binds one more Cl, which may also stay bound to the terrace. The path ends at the adsorbed NbOCl₂, if that has a minimum, and the desorption is then given only as an energy.", "bonds_to_form": ["Nb65–Cl68"], "bonds_free_to_break_or_stay": ["Nb49–Cl68", "Nb61–Cl68", "Nb64–Cl68"]}, "outcome": "Two saddles were found on the path. The step's largest rise is from the surface before the step to the products apart. The barrier's saddle is that of the approach across the terrace, with the new bond's atoms still 4.0 Å apart. The new bond forms over another saddle than the barrier's, which r²SCAN+rVV10 puts at +0.48 eV from the surface before the step. At the path's end the new ligand is on 3 terrace atoms.", "values": [{"quantity": "barrier", "definition": "The energy of saddle 1 less that of the surface before the step. It's the path's largest rise from a minimum to a later saddle.", "eV": {"r²SCAN+rVV10": 0.55, "rev-vdW-DF2": 0.45, "RPBE": 0.43}, "agreement": "The slab's 2 methods with dispersion span 0.10 eV, or 18% of r²SCAN+rVV10's value.", "zero_point_term_to_add_eV": {"r²SCAN+rVV10": -0.01}}, {"quantity": "reverse barrier", "definition": "The energy of saddle 1 less that of the path's end. It's the largest such rise on the way back from the path's end, from a minimum that has the new bond, and before any clearly lower one that lacks it.", "eV": {"r²SCAN+rVV10": 0.29, "rev-vdW-DF2": 0.23, "RPBE": 0.16}, "agreement": "The slab's 2 methods with dispersion span 0.06 eV, or 21% of r²SCAN+rVV10's value.", "zero_point_term_to_add_eV": {"r²SCAN+rVV10": -0.01}}, {"quantity": "largest rise", "definition": "Each method's own largest rise from one state to a later one, between the reactants and the products, among the states that it calculated. In r²SCAN+rVV10 it's from the surface before the step to the products apart.", "eV": {"r²SCAN+rVV10": 5.32, "rev-vdW-DF2": 4.83, "RPBE": 2.8}, "agreement": "The slab's 2 methods with dispersion span 0.49 eV, or 9% of r²SCAN+rVV10's value.", "zero_point_term_to_add_eV": {"r²SCAN+rVV10": -0.05}}, {"quantity": "reaction energy", "definition": "The energy of the products apart less that of the surface before the step. It's negative where the step releases energy. The surface after is the lowest of 4 relaxed forms.", "eV": {"r²SCAN+rVV10": 5.32, "rev-vdW-DF2": 4.83, "RPBE": 2.8}, "agreement": "The slab's 2 methods with dispersion agree on the sign, and span 0.49 eV, or 9% of r²SCAN+rVV10's value. RPBE, without dispersion, has the same sign as r²SCAN+rVV10.", "zero_point_term_to_add_eV": {"r²SCAN+rVV10": -0.05}}, {"quantity": "reaction energy before anything leaves", "definition": "The energy of the path's end less that of the surface before the step. The path's end may not be the adsorbed product's lowest form.", "eV": {"r²SCAN+rVV10": 0.27, "rev-vdW-DF2": 0.23, "RPBE": 0.27}, "agreement": "The slab's 2 methods with dispersion agree on the sign, and span 0.04 eV, or 15% of r²SCAN+rVV10's value. RPBE, without dispersion, has the same sign as r²SCAN+rVV10.", "zero_point_term_to_add_eV": {"r²SCAN+rVV10": 0.0}}, {"quantity": "desorption energy of what leaves", "definition": "The energy of the products apart less that of the path's end. It includes the surface's relaxation afterwards, and no barrier to it was searched for. The path's end may not be the adsorbed product's lowest form.", "eV": {"r²SCAN+rVV10": 5.06, "rev-vdW-DF2": 4.6, "RPBE": 2.53}, "agreement": "The slab's 2 methods with dispersion agree on the sign, and span 0.46 eV, or 9% of r²SCAN+rVV10's value. RPBE, without dispersion, has the same sign as r²SCAN+rVV10.", "zero_point_term_to_add_eV": {"r²SCAN+rVV10": -0.05}}, {"quantity": "reaction energy to the lowest adsorbed product found", "definition": "The energy of the lowest adsorbed product found, less that of the surface before the step. It came from a later check, which compared the minima that DFT had already met with any new ones that a learned potential proposed and DFT relaxed. No path to it is given. In it the adatom is on 3 terrace atoms, and has O at 2.06 Å (on 3 terrace atoms), Cl at 2.59 Å (on 3 terrace atoms) and Cl at 2.60 Å (on 3 terrace atoms).", "eV": {"r²SCAN+rVV10": 0.19, "rev-vdW-DF2": 0.16, "RPBE": 0.19}, "agreement": "The slab's 2 methods with dispersion agree on the sign, and span 0.03 eV, or 16% of r²SCAN+rVV10's value. RPBE, without dispersion, has the same sign as r²SCAN+rVV10."}, {"quantity": "desorption energy from the lowest adsorbed product found", "definition": "The energy of the products apart less that of this adsorbed product. No barrier to it was searched for.", "eV": {"r²SCAN+rVV10": 5.13, "rev-vdW-DF2": 4.67, "RPBE": 2.61}, "agreement": "The slab's 2 methods with dispersion agree on the sign, and span 0.46 eV, or 9% of r²SCAN+rVV10's value. RPBE, without dispersion, has the same sign as r²SCAN+rVV10."}], "rate_constants": {"about": "log₁₀ of rates in s⁻¹ over one saddle at one site, by harmonic transition-state theory. Each takes its method's energies, and r²SCAN+rVV10's quantum vibrations of the atoms that the zero-point terms cover, with those under 50 cm⁻¹ raised to that. The spread is that of the methods with dispersion. It isn't the whole error, since tunnelling, other paths, anharmonic motion and the other atoms' entropy are left out. None is given where a barrier is too low for the theory, or from a molecule that the method binds by under 3kT. They haven't been checked against measurements, and aren't rates of growth or etching.", "tables": [{"of": "From the surface before the step over saddle 1. The products lie above this saddle, so the whole step can be far slower.", "rates": [{"celsius": 25, "log10_per_second": {"r²SCAN+rVV10": 3.3, "rev-vdW-DF2": 5.0, "RPBE": 5.3}, "spread_in_decades": 1.7}, {"celsius": 250, "log10_per_second": {"r²SCAN+rVV10": 7.3, "rev-vdW-DF2": 8.3, "RPBE": 8.5}, "spread_in_decades": 1.0}, {"celsius": 600, "log10_per_second": {"r²SCAN+rVV10": 9.4, "rev-vdW-DF2": 10.0, "RPBE": 10.1}, "spread_in_decades": 0.6}]}, {"of": "Backwards from the path's end over saddle 1.", "rates": [{"celsius": 25, "log10_per_second": {"r²SCAN+rVV10": 7.8, "rev-vdW-DF2": 8.9, "RPBE": 10.0}, "spread_in_decades": 1.1}, {"celsius": 250, "log10_per_second": {"r²SCAN+rVV10": 9.9, "rev-vdW-DF2": 10.5, "RPBE": 11.2}, "spread_in_decades": 0.6}, {"celsius": 600, "log10_per_second": {"r²SCAN+rVV10": 11.0, "rev-vdW-DF2": 11.4, "RPBE": 11.8}, "spread_in_decades": 0.4}]}]}, "notes": ["In the surface after the step the other adsorbed Cl atoms are in the lowest arrangement that was relaxed for this record, so the energies to the gas include their rearranging."], "states": {"about": "All of these are r²SCAN+rVV10's, unless a key names another method. An atom's number is its place in the cell, and a bonded neighbour is any atom within about 1.3 times the sum of the covalent radii, which at a saddle can be a mere contact. Energies count from the surface before the step, with any arriving gas far away. An imaginary wavenumber is from DFT's curvature along a direction that the optimiser's model gave, so its size is a lower limit. Atoms' moments are Hirshfeld's. Where a molecule has no bound empty level, its LUMO is a state of its box. A d band's centre is taken from 10 eV below the Fermi level to 5 eV above. The dipole is the whole cell's, and is positive where its positive end is on top.", "in_order": [{"state": "the surface before the step", "is": "a minimum", "energy_eV": 0.0, "lengths_Å": {"Nb65–Cl68": 5.05, "Nb49–Cl68": 4.2, "Nb61–Cl68": 2.53, "Nb64–Cl68": 2.63}, "bonded_neighbours_Å": {"Nb49": "O66 2.23, 11 Nb at 2.50 to 3.33", "Nb61": "Cl68 2.53, 10 Nb at 2.73 to 3.36", "Nb64": "Cl70 2.56, Cl68 2.63, 10 Nb at 2.77 to 3.33", "Nb65": "O66 2.04, Nb49 2.50, Nb54 2.60, Nb53 2.88, Nb50 3.12, Cl67 2.53", "Cl68": "Nb61 2.53, Nb60 2.59, Nb64 2.63"}, "bader_charges_e": {"Nb49": 0.2, "Nb61": 0.12, "Nb64": 0.41, "Nb65": 0.58, "Cl68": -0.7}, "work_function_eV": 3.89, "d_band_centres_from_the_fermi_level_eV": {"Nb49": 0.68, "Nb61": 0.56, "Nb64": 0.56, "Nb65": 0.31}, "dipole_e_Å": 0.56}, {"state": "the path's start", "is": "a minimum", "energy_eV": 0.0, "lengths_Å": {"Nb65–Cl68": 5.05, "Nb49–Cl68": 4.2, "Nb61–Cl68": 2.53, "Nb64–Cl68": 2.63}}, {"state": "saddle 1", "is": "a saddle", "energy_eV": 0.55, "lengths_Å": {"Nb65–Cl68": 4.0, "Nb49–Cl68": 3.26, "Nb61–Cl68": 2.5, "Nb64–Cl68": 2.57}, "angles_deg": {"Nb49–Cl68–Nb65": 39, "Nb61–Cl68–Nb65": 88, "Nb64–Cl68–Nb65": 102}, "imaginary_wavenumber_per_cm": 95, "bonded_neighbours_Å": {"Nb49": "O66 2.22, 11 Nb at 2.53 to 3.35", "Nb61": "Cl68 2.50, 10 Nb at 2.63 to 3.33", "Nb64": "Cl68 2.57, Cl70 2.66, 10 Nb at 2.76 to 3.35", "Nb65": "O66 2.05, Cl67 2.51, Nb49 2.53, Nb54 2.59, Nb53 2.81, Nb50 3.20", "Cl68": "Nb61 2.50, Nb64 2.57"}, "bader_charges_e": {"Nb49": 0.31, "Nb61": 0.17, "Nb64": 0.4, "Nb65": 0.6, "Cl68": -0.71}, "work_function_eV": 3.95, "dipole_e_Å": 0.52, "other_bonds_since_the_reactants": "Nb60–Cl68 parted"}, {"state": "intermediate 1", "is": "a minimum", "energy_eV": 0.38, "lengths_Å": {"Nb65–Cl68": 3.5, "Nb49–Cl68": 2.62, "Nb61–Cl68": 2.53, "Nb64–Cl68": 2.62}, "other_bonds_since_the_reactants": "Nb60–Cl68 parted"}, {"state": "saddle 2", "is": "a saddle", "energy_eV": 0.48, "lengths_Å": {"Nb65–Cl68": 2.85, "Nb49–Cl68": 2.62, "Nb61–Cl68": 2.58, "Nb64–Cl68": 3.18}, "angles_deg": {"Nb49–Cl68–Nb65": 54, "Nb61–Cl68–Nb65": 113, "Nb64–Cl68–Nb65": 116}, "imaginary_wavenumber_per_cm": 71, "bonded_neighbours_Å": {"Nb49": "O66 2.22, 11 Nb at 2.50 to 3.30, Cl68 2.62", "Nb61": "Cl68 2.58, 10 Nb at 2.65 to 3.39", "Nb64": "Cl70 2.58, 10 Nb at 2.73 to 3.32", "Nb65": "O66 2.07, Nb49 2.50, Nb54 2.64, Nb53 2.87, Nb50 3.19, Cl67 2.52, Cl68 2.85", "Cl68": "Nb61 2.58, Nb49 2.62, Nb65 2.85"}, "bader_charges_e": {"Nb49": 0.42, "Nb61": 0.1, "Nb64": 0.28, "Nb65": 0.73, "Cl68": -0.72}, "work_function_eV": 3.94, "dipole_e_Å": 0.53, "other_bonds_since_the_reactants": "Nb60–Cl68 parted"}, {"state": "the path's end", "is": "a minimum", "energy_eV": 0.27, "lengths_Å": {"Nb65–Cl68": 2.67, "Nb49–Cl68": 2.66, "Nb61–Cl68": 2.62, "Nb64–Cl68": 4.06}, "bonded_neighbours_Å": {"Nb49": "O66 2.20, 11 Nb at 2.59 to 3.35, Cl68 2.66", "Nb61": "Cl68 2.62, 10 Nb at 2.67 to 3.36", "Nb64": "Cl70 2.56, 10 Nb at 2.70 to 3.35", "Nb65": "O66 2.07, Cl67 2.54, Cl68 2.67, Nb54 2.58, Nb49 2.59, Nb53 2.77, Nb50 3.25", "Cl68": "Nb61 2.62, Nb49 2.66, Nb65 2.67, Nb50 2.73"}, "bader_charges_e": {"Nb49": 0.41, "Nb61": 0.05, "Nb64": 0.22, "Nb65": 0.76, "Cl68": -0.73}, "work_function_eV": 3.93, "dipole_e_Å": 0.53, "other_bonds_since_the_reactants": "Nb50–Cl68 formed, and Nb60–Cl68 parted"}, {"state": "the surface after the step", "is": "a minimum", "bonded_neighbours_Å": {"Nb49": "Cl70 2.75, 10 Nb at 2.76 to 3.34", "Nb61": "Cl72 2.54, 10 Nb at 2.69 to 3.49", "Nb64": "Cl72 2.75, 10 Nb at 2.76 to 3.34"}, "bader_charges_e": {"Nb49": 0.11, "Nb61": 0.12, "Nb64": 0.11}, "work_function_eV": 4.35, "dipole_e_Å": 0.25}, {"state": "the leaving gas", "is": "a molecule of NbOCl₂", "lengths_Å": {"Nb65–Cl68": 2.3}, "bonded_neighbours_Å": {"Nb65": "O66 1.69, Cl67 2.30, Cl68 2.30", "Cl68": "Nb65 2.30"}, "bader_charges_e": {"Nb65": 2.05, "Cl68": -0.59}, "moments_muB": {"molecule": 1.0, "Nb65": 0.99}, "homo_lumo_gap_eV": {"r²SCAN+rVV10": 1.82}}]}, "structures": {"about": "Positions in Å of the reacting groups and the atoms that hold them, with the vacuum along +z. The minima and saddles are r²SCAN+rVV10's. The slab is periodic in its plane, so two bonded atoms may be printed a cell apart.", "the path's start": "Nb49 3.72 5.41 12.75; Nb50 2.77 8.10 13.01; Nb52 4.82 2.78 13.04; Nb53 6.69 5.32 12.93; Nb54 5.74 8.00 12.89; Nb55 4.72 10.78 13.01; Nb60 -0.93 2.67 13.05; Nb61 0.92 5.47 12.97; Nb64 1.84 2.68 13.02; Nb65 4.77 6.47 14.76; O66 5.14 4.54 14.23; Cl67 4.35 8.95 14.97; Cl68 0.44 3.89 14.89", "saddle 1": "Nb49 3.73 5.42 12.82; Nb50 2.82 8.10 13.02; Nb52 4.86 2.78 13.04; Nb53 6.71 5.29 12.94; Nb54 5.78 8.00 12.86; Nb55 4.69 10.77 13.00; Nb60 -0.90 2.69 13.00; Nb61 0.82 5.46 12.92; Nb64 1.85 2.66 13.06; Nb65 4.94 6.47 14.78; O66 5.15 4.50 14.27; Cl67 4.46 8.93 14.98; Cl68 1.58 4.30 15.01", "saddle 2": "Nb49 3.73 5.41 12.83; Nb50 2.84 8.15 12.99; Nb52 4.87 2.76 13.05; Nb53 6.69 5.32 12.96; Nb54 5.77 7.99 12.89; Nb55 4.70 10.76 12.99; Nb60 -0.88 2.73 12.97; Nb61 0.82 5.43 12.93; Nb64 1.86 2.70 13.01; Nb65 4.82 6.45 14.82; O66 5.19 4.50 14.23; Cl67 4.44 8.93 15.00; Cl68 2.30 5.12 15.02", "the path's end": "Nb49 3.79 5.42 12.81; Nb50 2.81 8.14 13.10; Nb52 4.83 2.78 13.05; Nb53 6.71 5.29 12.93; Nb54 5.79 8.03 12.85; Nb55 4.69 10.75 13.00; Nb60 -0.88 2.73 12.97; Nb61 0.88 5.40 12.95; Nb64 1.82 2.71 12.91; Nb65 5.05 6.49 14.79; O66 5.18 4.51 14.25; Cl67 4.46 8.95 15.04; Cl68 2.40 6.17 14.95"}, "run_times": ["search for an adatom's site with the learned potential PET-MAD and D3(BJ), 2 runs (73 atoms): 438 to 631 s each on 16 vCPUs (AMD EPYC).", "r²SCAN+rVV10 relaxation, with the learned potential PET-MAD choosing the steps, 16 runs (69 to 73 atoms): 162 to 672 s each on 16 vCPUs (AMD EPYC, AMD EPYC 9755, Intel Xeon, Intel Xeon 6975P-C).", "r²SCAN+rVV10 single point, with a search for lower electronic states, 27 runs (69 to 73 atoms): 701 to 2,561 s each on 16 vCPUs (AMD EPYC, AMD EPYC 9755, Intel Xeon, Intel Xeon 6975P-C, Intel Xeon Platinum 8259CL).", "r²SCAN+rVV10 relaxations of a molecule in the DFT code, from several shapes and spins (4 atoms): 464 s on 8 vCPUs (AMD EPYC).", "starts for a second search with the learned potential PET-MAD and D3(BJ), 3 runs (73 atoms): 157 to 316 s each on 8 vCPUs (AMD EPYC, Intel Xeon).", "searches for saddles and their ends with a learned potential, and not DFT, 8 runs (73 atoms): 25 to 141 s each on one shared H100.", "single points on a second search's paths with the learned potential PET-MAD and D3(BJ), 3 runs (73 atoms): 43 to 72 s each on 4 vCPUs (AMD EPYC, Intel Xeon).", "search for the step's paths with the learned potential PET-MAD and D3(BJ), 3 runs (73 atoms): 795 to 827 s each on 16 vCPUs (AMD EPYC, Intel Xeon).", "r²SCAN+rVV10 search for saddles and their ends in the DFT code, with the learned potential PET-MAD choosing the steps, 3 runs (73 atoms): 3,110 to 10,863 s each on 16 vCPUs (AMD EPYC, AMD EPYC 9755, Intel Xeon).", "relaxations with the learned potential PET-MAD and D3(BJ) (69 atoms): 337 s on 8 vCPUs (AMD EPYC).", "r²SCAN+rVV10 relaxation of a molecule in the DFT code, with the learned potential PET-MAD choosing the steps, 3 runs (4 atoms): 92 to 155 s each on 8 vCPUs (AMD EPYC).", "r²SCAN+rVV10 single point of a molecule in the DFT code, with a search for lower electronic states, 3 runs (4 atoms): 44 to 121 s each on 8 vCPUs (AMD EPYC, Intel Xeon).", "rev-vdW-DF2 single point of a molecule in the DFT code, with a search for lower electronic states, 2 runs (4 atoms): 52 to 85 s each on 8 vCPUs (AMD EPYC, AMD EPYC 9755).", "RPBE single point of a molecule in the DFT code, with a search for lower electronic states, 2 runs (4 atoms): 28 to 29 s each on 8 vCPUs (AMD EPYC, AMD EPYC 9755).", "rev-vdW-DF2 single point, with a search for lower electronic states, 2 runs (73 atoms): 502 to 617 s each on 16 vCPUs (Intel Xeon 6975P-C).", "RPBE single point, with a search for lower electronic states, 2 runs (73 atoms): 703 to 894 s each on 16 vCPUs (AMD EPYC 9755, Intel Xeon Platinum 8375C).", "rev-vdW-DF2 single points on 4 structures in the DFT code, with a search for lower electronic states, 2 runs (73 atoms): 2,538 to 2,753 s each on 16 vCPUs (AMD EPYC 9755).", "RPBE single points on 4 structures in the DFT code, with a search for lower electronic states, 2 runs (73 atoms): 2,394 to 2,542 s each on 16 vCPUs (AMD EPYC 9755, Intel Xeon 6975P-C).", "r²SCAN+rVV10 force constants by finite differences in the DFT code, 10 runs (69 to 73 atoms): 1,226 to 3,854 s each on 16 vCPUs (AMD EPYC, AMD EPYC 9755, Intel Xeon, Intel Xeon 6975P-C).", "r²SCAN+rVV10 force constants by finite differences in the DFT code, 2 runs (4 atoms): 241 to 362 s each on 8 vCPUs (AMD EPYC, AMD EPYC 9755).", "rev-vdW-DF2 single points on 3 structures in the DFT code, with a search for lower electronic states (73 atoms): 2,075 s on 16 vCPUs (AMD EPYC 9755).", "RPBE single points on 3 structures in the DFT code, with a search for lower electronic states (73 atoms): 1,943 s on 16 vCPUs (AMD EPYC 9755).", "search for paths from an adatom's other sides with the learned potential PET-MAD and D3(BJ) (73 atoms): 1,190 s on 16 vCPUs (AMD EPYC).", "relaxations with a learned potential, and not DFT (73 atoms): 1 s on one shared H100.", "r²SCAN+rVV10 rough relaxation of a proposed saddle across its mode in the DFT code, with the learned potential PET-MAD choosing the steps, 2 runs (73 atoms): 220 to 222 s each on 16 vCPUs (AMD EPYC 9755).", "r²SCAN+rVV10 rough relaxation of a proposed minimum in the DFT code, with the learned potential PET-MAD choosing the steps (73 atoms): 303 s on 16 vCPUs (AMD EPYC 9755)."]}